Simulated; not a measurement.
{"material": "amorphous Hf₅₀Mg₂₈Zr₂₂ oxide", "nominal_atomic_percent": {"Hf": 18.38, "Mg": 10.29, "O": 63.24, "Zr": 8.09}, "how_its_cells_were_made": "The learned potential PET-MAD-S 1.6 cooled 6 melts of about 99 atoms (starting temperature 4100 to 4500 K) at 94 to 270 K/ps, with its pressure corrected to DFT's, to 45% of their starting temperature, and then to 300 K in a few ps. VASP, in r²SCAN+rVV10 without spin, then relaxed each glass's atoms and volume at 0 K. Springs kept the hot anions from pairing. So fast a quench leaves more disorder than a real glass has, and the composition may really crystallise or unmix.", "cell": "Number 6 of 6. One cell's values scatter about the glass's.", "atoms_in_the_cell": {"Hf": 18, "Mg": 10, "O": 62, "Zr": 8}, "structure": {"method": "A learned potential's quench, last relaxed in r²SCAN+rVV10 by our DFT code.", "cubic_cell_side_angstrom": 10.779, "positions_angstrom": {"Hf": [[9.76, 9.04, 8.03], [1.88, 1.32, 4.23], [2.75, 4.89, 0.42], [8.09, 2.68, 8.45], [9.86, 8.37, 2.81], [1.86, 10.05, 1.43], [7.79, 6.04, 8.23], [3.08, 1.42, 10.35], [7.08, 0.62, 3.54], [7.69, 3.06, 1.64], [10.6, 3.83, 10.11], [10.3, 6.41, 5.48], [6.84, 8.1, 3.71], [7.79, 8.46, 10.53], [5.48, 3.73, 10.09], [6.99, 10.3, 6.84], [0.05, 7.08, 10.56], [0.43, 1.76, 7.7]], "Mg": [[3.16, 7.98, 0.02], [3.79, 1.93, 7.19], [4.9, 4.96, 7.43], [9.69, 10.55, 4.92], [4.23, 2.18, 2.38], [6.02, 0.72, 9.84], [2.12, 4.95, 8.11], [1.46, 8.74, 5.21], [5.97, 6.44, 1.19], [5.26, 9.77, 1.31]], "O": [[9.09, 10.02, 10.02], [9.66, 2.82, 0.89], [8.1, 0.93, 1.68], [3.18, 8.74, 4.14], [6.56, 4.14, 8.26], [3.29, 6.06, 4.7], [6.16, 0.59, 5.38], [6.48, 4.55, 0.92], [8.64, 7.12, 3.93], [3.93, 3.24, 0.64], [1.2, 3.31, 8.69], [4.71, 0.82, 0.63], [2.88, 10.08, 10.34], [7.57, 8.63, 8.12], [0.77, 10.45, 4.56], [3.44, 0.87, 5.51], [6.2, 8.72, 5.51], [9.83, 1.92, 9.33], [8.95, 4.52, 9.12], [2.43, 1.02, 8.35], [1.08, 5.58, 6.54], [8.69, 1.38, 4.53], [9.21, 7.26, 9.24], [8.74, 5.79, 6.53], [0.36, 10.55, 7.85], [2.77, 9.17, 6.58], [3.5, 7.91, 8.93], [2.96, 3.09, 3.79], [1.33, 8.01, 0.98], [5.4, 6.82, 3.14], [6.62, 6.85, 9.95], [10.23, 5.33, 0.79], [6.03, 9.51, 10.16], [0.21, 4.74, 4.33], [4.0, 6.41, 0.9], [7.11, 2.43, 10.36], [0.52, 7.55, 3.9], [10.61, 10.11, 1.9], [1.98, 5.43, 2.25], [8.84, 3.86, 3.14], [0.95, 2.41, 5.83], [1.33, 5.6, 9.86], [1.36, 3.41, 0.7], [5.03, 9.91, 7.53], [2.74, 0.72, 2.5], [8.44, 9.65, 3.64], [5.93, 6.56, 7.42], [1.09, 0.82, 0.22], [9.38, 2.64, 6.88], [6.19, 2.29, 2.81], [4.63, 2.09, 9.08], [3.43, 3.9, 6.75], [8.94, 10.28, 6.62], [3.59, 8.86, 1.68], [7.07, 1.01, 8.17], [10.59, 8.15, 6.41], [6.86, 8.27, 1.55], [3.96, 4.88, 9.29], [0.26, 2.3, 3.32], [0.71, 8.41, 9.12], [9.34, 7.79, 1.01], [5.72, 9.94, 3.25]], "Zr": [[2.2, 9.64, 8.38], [5.41, 8.16, 8.53], [9.77, 2.98, 4.82], [9.82, 0.69, 0.52], [0.2, 4.14, 2.29], [3.38, 7.07, 2.96], [2.3, 4.5, 5.11], [4.36, 9.83, 5.35]]}}, "density": {"method": "The volume that VASP's r²SCAN+rVV10 gave after the learned potential's quench.", "known_error": "It was 4% from the measured density (root mean square) in 45 oxide glasses and dense films.", "g_per_cm3": 6.86}, "thermal_conductivity": {"method": "Calculated by the harmonic theory of Allen and Feldman, in r²SCAN+rVV10 without spin, by our plane-wave PAW DFT code. That relaxed the cell's atoms again at its volume, to 0.003 eV/Å, and found its force constants by perturbation theory, at 500 eV and Γ. They were interpolated to 4×4×4 wavevectors, with the long-ranged forces of the Born charges. A mode's diffusivity sums its couplings to the others by the heat flux, and we gave that sum's delta function a Gaussian's standard deviation of 1.2 meV, which is four spacings of the lower half of the modes. The modes have Bose–Einstein statistics, and the structure is frozen at every temperature. Anharmonicity, the long free paths of sound waves, any electrons' heat and a film's interfaces are left out.", "known_error": "It usually reads low, and it failed its check on films. For about 55 bulk oxide glasses at room temperature, it gave a median 0.8 of the measured value, and 0.65 to 1.1 for eight in ten. About a quarter of those were measured as diffusivities, which we multiplied by our own heat capacities. For 19 oxide and nitride films the median was 0.8 too, but that range was 0.5 to 1.6, and it predicted the changes between one laboratory's films no better than assuming none. In–Zn and In–Ga–Zn oxides read 0.45 to 0.75, and no oxide of Hf or Zr could be checked. Other temperatures are nearly unchecked, and the cold values can be much lower still, as Si₃N₄'s was at 100 K.", "at_300_k_w_per_m_k": 0.806, "along_x_y_and_z_at_300_k_w_per_m_k": [0.829, 0.738, 0.851], "by_temperature_w_per_m_k": {"100 K": 0.366, "150 K": 0.528, "200 K": 0.652, "250 K": 0.742, "300 K": 0.806, "400 K": 0.886, "500 K": 0.93, "600 K": 0.956}}, "dielectric_response": {"method": "Perturbation theory in r²SCAN+rVV10 by our DFT code, on a shifted 2×2×2 mesh, with the ions' part from the harmonic modes at Γ. One soft mode can dominate that part in a cell.", "known_error": "These weren't themselves checked against measurements. In 356 oxide cells both constants were a median 2% above those of a method in VASP, whose static constant erred by about 25% against measured oxides. That one was 1.6 to 1.8 times too high for five of nine films with much La or Zr, and only 0.4 to 0.6 of the four highest measured constants, those of Nb₂O₅, SrTa₂O₆, LaLuO₃ and a bismuth borate.", "electronic_dielectric_constant": 3.95, "static_dielectric_constant": 15.7, "mean_born_charges_e": {"Hf": 4.8, "Mg": 2.13, "O": -2.37, "Zr": 4.92}}, "notes_on_the_results": {"remarks": ["1 of the 6 melts showed Bragg peaks at first, and ended amorphous only when cooled again, faster."]}, "run_times": ["r²SCAN+rVV10 relaxation, perturbation theory with a field and Allen–Feldman sums in our DFT code (98 atoms): 708 s on 16 vCPUs (AMD EPYC)."]}